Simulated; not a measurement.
{"formula": "Zr6PtAs2", "space_group": "P-62m", "property": "relaxed structure and formation energy", "method": {"name": "r²SCAN", "program": "dft", "known_error": "On compounds other than oxides and halides in our tests, it missed measured formation enthalpies by 0.06 eV per atom and volumes by 1.6% on average. Its competing phases and elements may have used any of our builds. Put on one zero, their energies agreed within 0.13 meV per atom in nine of ten, but about one magnetic run in fifty ended in another state."}, "notes": ["A learned potential took the relaxation's first steps, and DFT finished it. No distortion of lower symmetry was looked for, except any that an order of spins or orbitals brings, so the crystal may be unstable against one.", "The values with spin–orbit coupling rest on a further run, with no atom moved. All the others leave it out.", "The hull is built from a list of measured and predicted phases of these elements, in the same method. Most of those were relaxed by a learned potential and then loosely by DFT, which in a few left the potential's cell as it was.", "In our tests the cohesive energies of 22 transition metals missed by 0.4 eV per atom on average, and a compound carries its elements' errors in proportion.", "The states at the Fermi level are averaged over about 0.1 eV.", "A label such as Zr1 counts that element's sites, in the structure's order.", "The formation energy is relative to ω-Zr (lower in r²SCAN than its usual form), fcc Pt and black As (not its usual form).", "Our list of phases has no other structure of this formula, so none was compared."], "values": {"formation_energy_eV_per_atom": -0.965, "energy_above_hull_meV_per_atom": 23, "cohesive_energy_eV_per_atom": 6.03, "band_gap_eV": 0.0, "states_at_fermi_level_per_eV_per_atom": 0.63, "unenhanced_sommerfeld_coefficient_mJ_per_K2_per_mol_of_atoms": 1.49, "density_g_per_cm3": 8.15, "volume_Å3_per_atom": 20.21, "magnetic_order": "none", "formation_energy_with_spin_orbit_eV_per_atom": -0.969, "band_gap_with_spin_orbit_eV": 0.0, "states_at_fermi_level_with_spin_orbit_per_eV_per_atom": 0.62, "dimensions_of_bonding": 3, "is_polar": false, "nearest_neighbours_Å": {"Zr–Pt": 2.68, "Zr–As": 2.85}, "neighbours": {"Zr1": "4 As at 2.93 Å, 8 Zr (2 at 3.09, 4 at 3.30 and 2 at 3.68 Å) and 1 Pt at 3.13 Å", "Zr2": "2 Pt at 2.68 Å, 2 As at 2.85 Å and 10 Zr at 3.09 to 3.68 Å", "Pt": "9 Zr (6 at 2.68 and 3 at 3.13 Å)", "As": "9 Zr (3 at 2.85 and 6 at 2.93 Å)"}, "shortest_distances_of_other_pairs_Å": {"Pt–Pt": 3.68}, "lowest_mixture_of_other_formulas": [{"formula": "Zr3As", "space_group": "P4_2/n", "share_of_atoms": 0.533, "formation_energy_eV_per_atom": -0.834, "structure_is_from": "the Materials Project"}, {"formula": "Zr7As4", "space_group": "C2/m", "share_of_atoms": 0.244, "formation_energy_eV_per_atom": -1.126, "structure_is_from": "the Materials Project"}, {"formula": "ZrPt", "space_group": "Cmcm", "share_of_atoms": 0.222, "formation_energy_eV_per_atom": -1.207, "structure_is_from": "the Materials Project"}], "energy_above_that_mixture_meV_per_atom": 23}, "structure": {"cell": {"a": 7.557, "c": 3.677}, "sites": [["Zr", "3f", 0.414, 0, 0], ["Zr", "3g", 0.7418, 0, 0.5], ["Pt", "1a", 0, 0, 0], ["As", "2d", "1/3", "2/3", 0.5]], "relaxed_in": "r²SCAN", "before_relaxation": {"source": "a calculated one from the Open Quantum Materials Database", "space_group": "P-62m", "cell": {"a": 7.586, "c": 3.659}, "sites": [["Zr", "3f", 0.4136, 0, 0], ["Zr", "3g", 0.7398, 0, 0.5], ["Pt", "1a", 0, 0, 0], ["As", "2d", "1/3", "2/3", 0.5]]}}, "notes_on_the_results": {"notes": ["Through its 4 As, Zr1 shares edges with 8 Zr, and corners with 16 Zr (Zr–As–Zr 70 to 141°). Through its 2 As, Zr2 shares edges with 2 Zr, and corners with 12 Zr (Zr–As–Zr 70 to 141°). That count leaves out Pt.", "The relaxed crystal is itself among the listed phases, one built by analogy with a form of Zr₆PtSb₂.", "No lower state came from starting with parallel or opposed spins."]}, "run_times": {"relaxation_and_ground_state": ["The learned potential PET-MAD, first guess at the structure, which DFT may not use (9 atoms): 9 s on 4 vCPUs (Intel Xeon).", "r²SCAN single point, 10 runs (9 atoms): from 14 s (360 k-points, light settings) to 33 s (250 k-points, spin-polarised, light settings) on 4 vCPUs, summing to 4.2 min.", "r²SCAN single point, 2 runs (18 atoms, spin-polarised, light settings): 20 s (5×5×5 k-mesh) and 39 s (180 k-points) on 16 vCPUs (AMD EPYC).", "r²SCAN relaxation (9 atoms, 250 k-points, 5 steps): 19 s on 4 vCPUs (AMD EPYC).", "r²SCAN single point with band energies (9 atoms, 297 k-points, bands at 132 k-points): 12 s on 16 vCPUs (AMD EPYC).", "r²SCAN single point with density of states (9 atoms, 128 k-points, 1,024-point k-mesh for the density of states): 29 s on 4 vCPUs (Intel Xeon).", "r²SCAN+SOC single point with density of states (9 atoms, 128 k-points, 1,024-point k-mesh for the density of states): 26 s on 16 vCPUs (AMD EPYC).", "Together these used 46 vCPU-minutes."]}}